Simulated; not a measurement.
{"formula": "Mo6AlSn", "space_group": "Pm-3", "property": "plasma frequency and Fermi velocity", "method": {"name": "r²SCAN", "program": "The DFT code and BoltzTraP2 26.3.1", "known_error": "In our tests on 28 metals, its plasma frequencies missed the measured ones by 13% in the median and were mostly too high, most of all in the magnets Fe and FeSn, at 1.7 and 2.6 times the measured."}, "notes": ["BoltzTraP2 interpolated the bands from 680 irreducible k-points. The sums over the Fermi surface are at 300 K, without spin–orbit coupling. The plasma frequency is Drude's, unscreened. All electrons are taken to have one mean free path λ, which isn't calculated. Correlations that make electrons heavier are left out.", "The remaining notes are on the crystal's structure and ground state.", "r²SCAN puts grey tin, the reference for Sn, about 0.1 eV per atom too far below white tin, the metal (against the real difference in Mehl et al., arXiv:2010.07168). So a metal's formation energy can be about 0.1 eV too high for each Sn atom, as our fit to measured intermetallics also finds, with a wide scatter. That changes its energy above the hull only where elemental Sn is a competing phase."], "values": {"plasma_frequency_eV": 4.84, "rms_fermi_velocity_1e5_m_per_s": 5.03, "resistivity_times_mean_free_path_1e-16_ohm_m2": 11.2}, "structure": {"cell": {"a": 5.025}, "sites": [["Mo", "6f", 0.2437, 0, 0.5], ["Al", "1a", 0, 0, 0], ["Sn", "1b", 0.5, 0.5, 0.5]], "relaxed_in": "r²SCAN", "starting_structure": "a guess, made by putting other elements into another crystal's structure, and relaxing or resizing it with learned potentials"}, "ground_state": {"method": "r²SCAN", "program": "dft", "energy_above_hull_meV_per_atom": 32, "magnetic_order": "none"}, "notes_on_the_results": {"notes": ["On their own k-mesh, these sums have 0.56 states per eV and atom at the Fermi level."]}, "run_times": {"this_property": ["r²SCAN single point with band energies, 2 runs (8 atoms, 432 k-points): 10 s (bands at 45 k-points) and 12 s (bands at 119 k-points) on 4 vCPUs (AMD EPYC).", "r²SCAN single point with band energies, 5 runs (8 atoms, 432 k-points): from 7 s (bands at 238 k-points) to 12 s (bands at 680 k-points) on 16 vCPUs (AMD EPYC), summing to 50 s.", "BoltzTraP2, band interpolation and Boltzmann transport, 4 runs (8 atoms, 6 bands): from 5 s (45 irreducible k-points) to 11 s (680 irreducible k-points) on 4 vCPUs (AMD EPYC), summing to 27 s.", "Together these used 17 vCPU-minutes."]}}